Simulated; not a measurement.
{"property": "formation energy and charge levels of a defect in a 2D semiconductor or insulator", "host": "monolayer MoS₂ (2H)", "formula": "MoS2", "defect": "Pd on a site of Mo", "symbol": "Pd_Mo", "series": ["Atoms on a site of Mo, in monolayer MoS₂, with what is put in changing", "Monolayers with Pd on the site of a cation, with the host changing"], "method": "Plane-wave PAW DFT in our DFT code, on a free-standing monolayer that repeats only in its plane, with no symmetry and no vibrations. r²SCAN+rVV10 made 86 rough relaxations in a cell of 48 sites at one k-point, from different sites, remade bonds, random moves and net spins, and from the lowest neutral shapes among 120 relaxations in the learned potential PET-MAD and in another. r²SCAN+rVV10 relaxed the lowest few at each charge in the main cell of 108 sites at Γ, and HSE06, which has no dispersion here, relaxed the lowest few of those, and each charge's shape at the next. r²SCAN+rVV10 also tried HSE06's lowest. rev-vdW-DF2 relaxed only r²SCAN+rVV10's lowest, or failing that HSE06's. Each of these three functionals has its own lattice, which is held. Forces were brought under 0.025 eV/Å. The charges from −2 to +2 were tried. The screened hybrid is a single point on HSE06's structure. It is r²SCAN with a share of exact exchange that follows the sheet's calculated screening, from 6% at short range to 100% at long range. Spin–orbit coupling is only in the values that name it, which are single points with any moment along the normal. Each listed charge's lowest state in the main cell was tested by our DFT code's search for lower electronic states. A charged cell is corrected to a lone defect by our own form of the dielectric-slab correction (after Komsa and others, Phys. Rev. X 4, 031044), with r²SCAN+rVV10's static polarisabilities and the far atoms' potentials.", "lab_check_and_known_error": "This kind missed its lab check for levels, sites and ionisation energies, and passed it for the type of doping. The levels were measured by tunnelling in Mo and W dichalcogenides on substrates, while these sheets are free, and are themselves uncertain by 0.1 to 0.35 eV. With spin–orbit shifts added, HSE06's one-electron levels missed 21 measured depths by 0.30 eV on average (14% of the gap, against a mark of 10%), mostly by being shallower, and ordered 87% of clearly different pairs rightly. Its charge transition levels missed 12 by 0.29 eV (15%), the screened hybrid's by 0.27 (14%), and both ordered only 55% rightly. HSE06 had the measured type of doping in 24 of 26 cases, and the site, shape or spin in 10 of 14, some of them measured on thicker crystals, and two hosts' ionisation energies missed by 3% on average. Before doubtful measurements were set aside those were 25 of 29, 10 of 15 and, for three hosts, 6%. No formation energy was checked against a measurement. In r²SCAN+rVV10, and mostly in Mo and W dichalcogenides, a cell about twice as large moved formation energies and levels by 0.02 eV on average (under 1% of the mean energy or gap), though a shallow carrier's can move by 0.2. In that functional VASP repeated 49 formation energies to 0.02 eV on average (0.7% of their mean size), and 99 levels to under 0.01 eV (0.3% of the gap). In 59 cases from across this kind, a search with three times the starts found an HSE06 state that was over 0.1 eV lower (4% of a typical gap) at 10 of 195 charges, by up to 0.85 eV, though at none in a Mo or W dichalcogenide.", "definitions": "A defect counts as named while its guests stay near their sites and no other atom leaves its own by most of a bond. Other defects of the same atoms, such as swaps, weren't searched in full. Charge transition levels are thermodynamic, between the lowest shapes and spins found at each charge, and include the weakly screened energy of charging a sheet in vacuum. Of the band gaps, only the screened hybrid's and G₀W₀'s have that energy too, so a level just beyond another method's edge (a negative depth) can be inside a free sheet's gap. The screened hybrid's depths can be a few tenths of an eV too large, as its gap is mostly wider than G₀W₀'s and lacks spin–orbit coupling. A substrate or a dielectric would narrow the gap, and make donors and acceptors shallower. A carrier spreads over the cell if its mean weight on the outer half of the atoms is over 60% of that on all. A charge that is only such a carrier isn't counted, and a method that doesn't hold a charge has no value for its levels. A defect that is positive at mid-gap acts as a donor, and one that is negative as an acceptor, while a neutral one may still be a deep trap. There two charges are given where a level lies within 0.1 eV, and a neutral defect's spread carrier counts as given up. The screening length is 2π times the in-plane polarisability. One-electron levels are Kohn–Sham eigenvalues above that method's valence band, aligned by the far atoms with no charge correction. They're among the ten bands on either side of the last filled one, less those that spread over the cell. Without spin or spin–orbit coupling each holds two electrons. HSE06's solid reservoirs have r²SCAN+rVV10's cells, which are scaled to its own minimum unless they hold layers, chains or molecules. In a limit that is rich in one of the host's elements, the monolayer sets the other's, and no further compound is considered. A method in which the monolayer is unstable against its elements has no such limits. Heights count from the bent sheet, and nearest atoms are in Å from the defect's middle, with z along the normal. Moments are Hirshfeld's. A small v is a vacancy.", "notes": ["HSE06 suits metals poorly, so its formation energies that rest on metallic Pd are less sure, though the levels don't rest on that. In HSE06, r²SCAN+rVV10 and rev-vdW-DF2 that metal has a cohesion of about 3.0, 4.4 and 4.0 eV an atom.", "Pd_Mo(0) has another spin within 0.05 eV in HSE06, so its spin is undecided.", "Pd_Mo(0) has opposed moments in HSE06, which favours them, so it may be a broken-symmetry stand-in for the true spin state. Its largest moment is 0.4 μB there, and 0.3 in r²SCAN+rVV10.", "Pd_Mo(-2) has opposed moments in HSE06, which favours them, so it may be a broken-symmetry stand-in for the true spin state. Its largest moment is 0.2 μB there, and 0.0 in r²SCAN+rVV10."], "host_values": {"lattice_constants_Å": {"HSE06": [3.15], "r²SCAN+rVV10": [3.172], "rev-vdW-DF2": [3.17]}, "bonds_in_HSE06_Å": {"Mo–S": [2.39]}, "band_gap_eV": {"HSE06": 2.22, "screened hybrid": 2.75, "r²SCAN+rVV10": 1.77, "rev-vdW-DF2": 1.73, "r²SCAN+rVV10 with spin–orbit coupling": 1.73, "G₀W₀ from r²SCAN, on HSE06's structure": 2.49}, "valence_band_from_the_vacuum_eV": {"HSE06": -6.38, "screened hybrid": -6.66, "r²SCAN+rVV10": -6.16, "rev-vdW-DF2": -6.16, "r²SCAN+rVV10 with spin–orbit coupling": -6.12}, "static_screening_length_in_r²SCAN+rVV10_Å": 42.2, "formation_energy_eV_per_formula_unit": {"HSE06": -2.92, "r²SCAN+rVV10": -2.78, "rev-vdW-DF2": -2.68}}, "formation_energy_when_neutral_eV": {"from fcc Pd and bcc Mo": {"HSE06": 5.36, "r²SCAN+rVV10": 5.14, "rev-vdW-DF2": 5.0}, "on the two limits": "They are lower bounds, since a guest's own compounds with the host's elements may form first, which can raise them by several eV.", "Mo-rich, with Pd from fcc Pd": {"HSE06": 5.36, "r²SCAN+rVV10": 5.14, "rev-vdW-DF2": 5.0}, "S-rich, with Pd from fcc Pd": {"HSE06": 2.44, "r²SCAN+rVV10": 2.37, "rev-vdW-DF2": 2.32}}, "charge_with_the_Fermi_level_at_mid_gap": {"HSE06": "0", "screened hybrid": "0", "r²SCAN+rVV10": "0", "rev-vdW-DF2": "0"}, "charges_stable_within_the_gap": {"HSE06": [1, 0, -1], "screened hybrid": [1, 0, -1]}, "charge_transition_levels": [{"transition": "(+2/+1)", "from_the_vacuum_eV": {"HSE06": -6.84, "screened hybrid": -6.82, "r²SCAN+rVV10": -6.82, "rev-vdW-DF2": -6.8, "r²SCAN+rVV10 with spin–orbit coupling": -6.82}, "above_the_valence_band_eV": {"HSE06": -0.46, "screened hybrid": -0.16, "r²SCAN+rVV10": -0.66, "rev-vdW-DF2": -0.64, "r²SCAN+rVV10 with spin–orbit coupling": -0.7}, "below_the_conduction_band_eV": {"HSE06": 2.68, "screened hybrid": 2.92, "r²SCAN+rVV10": 2.43, "rev-vdW-DF2": 2.37, "r²SCAN+rVV10 with spin–orbit coupling": 2.43}}, {"transition": "(+1/0)", "from_the_vacuum_eV": {"HSE06": -5.86, "screened hybrid": -5.85, "r²SCAN+rVV10": -5.86, "rev-vdW-DF2": -5.9, "r²SCAN+rVV10 with spin–orbit coupling": -5.86}, "above_the_valence_band_eV": {"HSE06": 0.52, "screened hybrid": 0.81, "r²SCAN+rVV10": 0.3, "rev-vdW-DF2": 0.26, "r²SCAN+rVV10 with spin–orbit coupling": 0.26}, "below_the_conduction_band_eV": {"HSE06": 1.7, "screened hybrid": 1.94, "r²SCAN+rVV10": 1.47, "rev-vdW-DF2": 1.46, "r²SCAN+rVV10 with spin–orbit coupling": 1.47}}, {"transition": "(0/-1)", "from_the_vacuum_eV": {"HSE06": -4.77, "screened hybrid": -4.76, "r²SCAN+rVV10": -4.79, "rev-vdW-DF2": -4.82, "r²SCAN+rVV10 with spin–orbit coupling": -4.79}, "above_the_valence_band_eV": {"HSE06": 1.61, "screened hybrid": 1.9, "r²SCAN+rVV10": 1.37, "rev-vdW-DF2": 1.34, "r²SCAN+rVV10 with spin–orbit coupling": 1.33}, "below_the_conduction_band_eV": {"HSE06": 0.61, "screened hybrid": 0.85, "r²SCAN+rVV10": 0.4, "rev-vdW-DF2": 0.38, "r²SCAN+rVV10 with spin–orbit coupling": 0.4}}, {"transition": "(-1/-2)", "from_the_vacuum_eV": {"HSE06": -3.75, "screened hybrid": -3.75, "r²SCAN+rVV10": -3.79, "rev-vdW-DF2": -3.87, "r²SCAN+rVV10 with spin–orbit coupling": -3.79}, "above_the_valence_band_eV": {"HSE06": 2.63, "screened hybrid": 2.91, "r²SCAN+rVV10": 2.37, "rev-vdW-DF2": 2.29, "r²SCAN+rVV10 with spin–orbit coupling": 2.33}, "below_the_conduction_band_eV": {"HSE06": -0.41, "screened hybrid": -0.15, "r²SCAN+rVV10": -0.6, "rev-vdW-DF2": -0.56, "r²SCAN+rVV10 with spin–orbit coupling": -0.6}}], "agreement_of_the_methods": "HSE06, r²SCAN+rVV10 and rev-vdW-DF2 agree on the sign of the formation energy from the elements, and span 0.36 eV, or 7% of the largest. HSE06, screened hybrid, r²SCAN+rVV10 and rev-vdW-DF2 agree on its charge at mid-gap. From the vacuum, the 4 functionals' (+2/+1) levels span 0.04 eV, or 2% of HSE06's gap. From the vacuum, the 4 functionals' (+1/0) levels span 0.05 eV, or 2% of HSE06's gap. From the vacuum, the 4 functionals' (0/-1) levels span 0.06 eV, or 3% of HSE06's gap. From the vacuum, the 4 functionals' (-1/-2) levels span 0.12 eV, or 5% of HSE06's gap.", "states": [{"charge": 2, "method": "HSE06", "net_spin_μB": 0, "structure": "One Pd lies 0.21 Å along the normal and 0.38 Å sideways from a site of Mo, with 5 S at 2.32 (×2), 2.37 (×2) and 2.55 Å and 4 Mo at 2.90 (×2) and 3.21 (×2) Å. From it, that site's other neighbours are 1 S at 3.19 Å.", "Bader_charges_e": ["Pd +0.28"], "one_electron_levels_in_the_gap_eV": {"HSE06": ["0.89: empty, 58% on Mo, 36% on S, 7% on Pd", "1.11: empty, 52% on Mo, 39% on S, 9% on Pd", "1.36: empty, 56% on Mo, 33% on S, 11% on Pd", "1.70: empty, 64% on S, 28% on Pd, 8% on Mo"], "r²SCAN+rVV10 with spin–orbit coupling": ["0.40 (×2): empty", "0.64 (×2): empty", "0.84 (×2): empty", "1.07 (×2): empty", "1.57 (×2): empty"]}, "charge_correction_eV": 2.98, "nearest_atoms": ["Pd 0.00 0.00 0.22", "S -0.32 1.79 1.66", "S 1.39 -1.17 1.66", "S -0.31 1.66 -1.45", "S 1.28 -1.10 -1.45", "S -1.96 -1.13 1.41", "S -2.16 -1.25 -1.77", "Mo 2.89 -0.21 0.08", "Mo 1.27 2.60 0.08", "Mo -1.89 2.59 0.03", "Mo 1.29 -2.93 0.03", "Mo -3.53 -0.25 -0.12", "Mo -1.98 -2.93 -0.12", "S 2.86 1.65 1.62", "S 2.83 1.63 -1.47"], "next_states_found": [{"higher_by_eV": {"HSE06": 0.09}, "net_spin_μB": 2, "structure": "One Pd lies 0.05 Å along the normal and 0.33 Å sideways from a site of Mo, with 6 S at 2.33 (×2), 2.36, 2.38, 2.59 and 2.74 Å and 5 Mo at 2.90, 2.98, 3.09, 3.36 and 3.39 Å."}, {"higher_by_eV": {"HSE06": 0.14}, "net_spin_μB": 0, "structure": "One Pd lies 0.09 Å along the normal and 0.35 Å sideways from a site of Mo, with 6 S at 2.33 (×2), 2.35, 2.39, 2.52 and 2.85 Å and 5 Mo at 2.89, 2.97, 3.10, 3.37 and 3.41 Å. Its moments are opposed (a broken-symmetry state), so this isn't a true gap between multiplets."}]}, {"charge": 1, "method": "HSE06", "net_spin_μB": 1, "structure": "One Pd lies 0.20 Å along the normal and 0.46 Å sideways from a site of Mo, with 5 S at 2.31 (×2), 2.34, 2.36 and 2.56 Å and 4 Mo at 2.82, 2.87, 3.13 and 3.35 Å. From it, that site's other neighbours are 1 S at 3.20 Å.", "largest_moments_μB": ["Mo 0.39", "Mo 0.37", "Mo 0.07", "Pd 0.05"], "Bader_charges_e": ["Pd +0.30"], "one_electron_levels_in_the_gap_eV": {"HSE06": ["0.11: up, filled, 79% on S, 14% on Mo, 7% on Pd", "0.26: up, filled, 60% on Mo, 36% on S", "1.25: up, empty, 55% on Mo, 38% on S, 7% on Pd", "1.48: up, empty, 51% on Mo, 35% on S, 13% on Pd", "1.95: up, empty, 62% on S, 28% on Pd, 10% on Mo", "0.11: down, filled, 79% on S, 14% on Mo, 7% on Pd", "1.21: down, empty, 58% on Mo, 35% on S, 6% on Pd", "1.43: down, empty, 49% on Mo, 40% on S, 11% on Pd", "1.63: down, empty, 60% on Mo, 32% on S, 8% on Pd", "2.01: down, empty, 63% on S, 28% on Pd, 10% on Mo"], "r²SCAN+rVV10 with spin–orbit coupling": ["0.11 (×2): filled", "0.25: filled", "0.71: empty", "0.75: empty", "0.93: empty", "0.98: empty", "1.08: empty", "1.30: empty", "1.37: empty"]}, "charge_correction_eV": 0.74, "nearest_atoms": ["Pd 0.00 0.00 0.22", "S 1.19 -1.21 -1.42", "S -1.91 -1.25 1.39", "S -0.33 1.74 1.69", "S 1.31 -1.28 1.64", "S -0.32 1.61 -1.46", "S -2.13 -1.36 -1.75", "Mo 1.25 2.52 0.09", "Mo 2.85 -0.34 0.08", "Mo -1.90 2.49 0.03", "Mo -3.51 -0.39 -0.12", "Mo 1.24 -3.10 0.02", "Mo -1.97 -3.10 -0.11", "S 2.84 1.53 1.61", "S 2.80 1.51 -1.46"], "next_states_found": [{"higher_by_eV": {"HSE06": 0.09}, "net_spin_μB": 3, "structure": "One Pd lies 0.39 Å sideways from a site of Mo, with 6 S at 2.34 (×4) and 2.70 (×2) Å and 4 Mo at 2.87 (×2) and 3.27 (×2) Å."}]}, {"charge": 0, "method": "HSE06", "net_spin_μB": 0, "structure": "One Pd lies 0.19 Å along the normal and 0.52 Å sideways from a site of Mo, with 5 S at 2.31 (×2), 2.33 (×2) and 2.59 Å and 4 Mo at 2.79 (×2) and 3.29 (×2) Å. From it, that site's other neighbours are 1 S at 3.19 Å.", "largest_moments_μB": ["Mo 0.41", "Mo -0.41", "Mo 0.30", "Mo -0.30"], "Bader_charges_e": ["Pd +0.33"], "one_electron_levels_in_the_gap_eV": {"HSE06": ["0.33: up, filled, 82% on S, 11% on Mo, 7% on Pd", "0.51: up, filled, 57% on Mo, 38% on S, 5% on Pd", "1.59: up, empty, 55% on Mo, 38% on S, 7% on Pd", "1.75: up, empty, 56% on Mo, 33% on S, 11% on Pd", "0.33: down, filled, 82% on S, 11% on Mo, 7% on Pd", "0.51: down, filled, 57% on Mo, 38% on S, 5% on Pd", "1.59: down, empty, 55% on Mo, 38% on S, 7% on Pd", "1.75: down, empty, 56% on Mo, 33% on S, 11% on Pd"], "r²SCAN+rVV10 with spin–orbit coupling": ["0.31 (×2): filled", "0.50 (×2): filled", "1.09 (×2): empty", "1.22 (×2): empty", "1.63 (×2): empty"]}, "nearest_atoms": ["Pd 0.00 0.00 0.21", "S -2.00 -1.15 1.38", "S 1.27 -1.27 1.66", "S -0.47 1.73 1.66", "S -0.46 1.59 -1.43", "S 1.15 -1.19 -1.43", "S -2.20 -1.27 -1.72", "Mo 2.77 -0.31 0.08", "Mo 1.11 2.56 0.08", "Mo -3.64 -0.29 -0.10", "Mo -2.07 -3.01 -0.10", "Mo -2.08 2.54 0.03", "Mo 1.16 -3.07 0.03", "S 2.71 1.57 1.61", "S 2.68 1.55 -1.46"], "next_states_found": [{"higher_by_eV": {"HSE06": 0.02}, "net_spin_μB": 2, "structure": "One Pd lies 0.18 Å along the normal and 0.50 Å sideways from a site of Mo, with 5 S at 2.31 (×2), 2.33 (×2) and 2.62 Å and 4 Mo at 2.80 (×2) and 3.29 (×2) Å. From it, that site's other neighbours are 1 S at 3.18 Å."}, {"higher_by_eV": {"HSE06": 0.13}, "net_spin_μB": 0, "structure": "One Pd lies 0.19 Å along the normal and 0.53 Å sideways from a site of Mo, with 5 S at 2.31 (×2), 2.33 (×2) and 2.57 Å and 4 Mo at 2.77, 2.84, 3.12 and 3.41 Å. From it, that site's other neighbours are 1 S at 3.19 Å."}]}, {"charge": -1, "method": "HSE06", "net_spin_μB": 1, "structure": "One Pd lies 0.17 Å along the normal and 0.57 Å sideways from a site of Mo, with 5 S at 2.31 (×4) and 2.63 Å and 4 Mo at 2.76 (×2), 3.29 and 3.35 Å. From it, that site's other neighbours are 1 S at 3.19 Å.", "largest_moments_μB": ["Mo 0.49", "Mo 0.38", "Mo -0.25", "S 0.12", "S 0.07", "Pd 0.06"], "Bader_charges_e": ["Pd +0.34"], "one_electron_levels_in_the_gap_eV": {"HSE06": ["0.38: up, filled, 84% on S, 10% on Mo, 6% on Pd", "0.68: up, filled, 57% on Mo, 37% on S, 6% on Pd", "0.86: up, filled, 58% on Mo, 38% on S, 5% on Pd", "1.86: up, empty, 51% on Mo, 35% on S, 14% on Pd", "0.58: down, filled, 83% on S, 11% on Mo, 6% on Pd", "0.93: down, filled, 62% on Mo, 34% on S", "1.78: down, empty, 61% on Mo, 32% on S, 8% on Pd", "1.91: down, empty, 46% on Mo, 43% on S, 11% on Pd"], "r²SCAN+rVV10 with spin–orbit coupling": ["0.42: filled", "0.56: filled", "0.67: filled", "0.87 (×2): filled", "1.31: empty", "1.35: empty", "1.39: empty"]}, "charge_correction_eV": 0.77, "nearest_atoms": ["Pd 0.00 0.00 0.20", "S -2.01 -1.20 1.38", "S -0.50 1.71 1.67", "S 1.22 -1.32 1.65", "S 1.10 -1.24 -1.41", "S -0.49 1.57 -1.43", "S -2.20 -1.31 -1.70", "Mo 1.09 2.53 0.08", "Mo 2.74 -0.37 0.08", "Mo -3.65 -0.34 -0.10", "Mo -2.08 -3.08 -0.09", "Mo 1.13 -3.14 0.03", "Mo -2.10 2.52 0.03", "S 2.68 1.52 1.60", "S 2.65 1.50 -1.45"], "next_states_found": [{"higher_by_eV": {"HSE06": 0.17}, "net_spin_μB": 3, "structure": "One Pd lies 0.11 Å along the normal and 0.53 Å sideways from a site of Mo, with 5 S at 2.31 (×4) and 2.77 Å and 4 Mo at 2.81 (×2) and 3.27 (×2) Å. From it, that site's other neighbours are 1 S at 3.12 Å."}]}, {"charge": -2, "method": "HSE06", "net_spin_μB": 0, "structure": "One Pd lies 0.22 Å along the normal and 0.57 Å sideways from a site of Mo, with 5 S at 2.30 (×4) and 2.53 Å and 4 Mo at 2.76 (×2) and 3.36 (×2) Å. From it, that site's other neighbours are 1 S at 3.19 Å.", "largest_moments_μB": ["Mo -0.20", "Mo 0.19", "Mo -0.18", "Mo 0.18"], "Bader_charges_e": ["Pd +0.35"], "one_electron_levels_in_the_gap_eV": {"HSE06": ["0.04: up, filled, 63% on Mo, 36% on S", "0.75: up, filled, 83% on S, 12% on Mo, 6% on Pd", "0.91: up, filled, 60% on Mo, 35% on S, 5% on Pd", "1.25: up, filled, 60% on Mo, 36% on S", "2.05: up, empty, 47% on Mo, 40% on S, 14% on Pd", "0.04: down, filled, 63% on Mo, 36% on S", "0.75: down, filled, 83% on S, 12% on Mo, 6% on Pd", "0.91: down, filled, 60% on Mo, 35% on S, 5% on Pd", "1.25: down, filled, 60% on Mo, 36% on S", "2.05: down, empty, 47% on Mo, 40% on S, 14% on Pd"], "r²SCAN+rVV10 with spin–orbit coupling": ["0.05 (×2): filled", "0.73 (×2): filled", "0.89 (×2): filled", "1.20 (×2): filled", "1.53 (×2): empty"]}, "charge_correction_eV": 3.07, "nearest_atoms": ["Pd 0.00 0.00 -0.25", "S -1.97 -1.14 -1.36", "S -0.54 1.54 1.37", "S 1.06 -1.24 1.37", "S -0.54 1.73 -1.68", "S 1.22 -1.33 -1.68", "S -2.18 -1.26 1.71", "Mo 2.73 -0.36 -0.10", "Mo 1.05 2.54 -0.10", "Mo -3.68 -0.27 0.10", "Mo -2.07 -3.05 0.10", "Mo -2.17 2.55 -0.04", "Mo 1.13 -3.16 -0.04", "S 2.66 1.53 -1.62", "S 2.61 1.51 1.44"], "next_states_found": [{"higher_by_eV": {"HSE06": 0.04}, "net_spin_μB": 0, "structure": "One Pd lies 0.59 Å sideways from a site of Mo, with 6 S at 2.30 (×4), 2.90 and 2.92 Å and 4 Mo at 2.74 (×2) and 3.35 (×2) Å."}, {"higher_by_eV": {"HSE06": 0.06}, "net_spin_μB": 2, "structure": "One Pd lies 0.08 Å along the normal and 0.60 Å sideways from a site of Mo, with 5 S at 2.30 (×4) and 2.84 Å and 4 Mo at 2.76 (×2), 3.28 and 3.35 Å. From it, that site's other neighbours are 1 S at 3.09 Å."}]}], "lowest_neutral_shapes_of_the_search": [{"method": "r²SCAN+rVV10, roughly, in the small cell", "above_the_lowest_eV": 0.0, "net_spin_μB": 0, "structure": "One Pd lies 0.20 Å along the normal and 0.55 Å sideways from a site of Mo, with 5 S at 2.33 (×2), 2.35 (×2) and 2.55 Å and 4 Mo at 2.79 (×2) and 3.30 (×2) Å. From it, that site's other neighbours are 1 S at 3.22 Å."}, {"method": "r²SCAN+rVV10, roughly, in the small cell", "above_the_lowest_eV": 0.04, "net_spin_μB": 2, "structure": "One Pd lies 0.50 Å sideways from a site of Mo, with 6 S at 2.33 (×4), 2.89 and 2.93 Å and 4 Mo at 2.80 (×2) and 3.29 (×2) Å."}, {"method": "r²SCAN+rVV10, roughly, in the small cell", "above_the_lowest_eV": 0.36, "net_spin_μB": 4, "structure": "One Pd lies 0.30 Å sideways from a site of Mo, with 6 S at 2.36 (×4) and 2.66 (×2) Å and 6 Mo at 2.98 (×2), 3.25 (×2) and 3.49 (×2) Å."}, {"method": "r²SCAN+rVV10, roughly, in the small cell", "above_the_lowest_eV": 1.01, "net_spin_μB": 0, "structure": "One Pd lies 0.70 Å sideways from a site of Mo, with 6 S at 2.33 (×4) and 2.58 (×2) Å and 4 Mo at 2.70 (×2) and 3.38 (×2) Å. Of the host's atoms, these have drawn together: S–S from 3.11 to 2.16 Å."}], "run_times": ["r²SCAN+rVV10 single point in our DFT code (48 atoms): 16 s on 4 vCPUs (AMD EPYC).", "r²SCAN+rVV10 rough relaxations of the search, up to eight in turn, in our DFT code, 22 runs (48 atoms): 65 to 1,570 s each on 4 vCPUs (AMD EPYC, Intel Xeon).", "relaxations with a learned potential, and not DFT (48 atoms): 10 s on one shared H100.", "relaxations with the learned potential PET-MAD, and not DFT (48 atoms): 154 s on 16 vCPUs (AMD EPYC).", "r²SCAN+rVV10 single point in our DFT code, 7 runs (108 atoms): 21 to 125 s each on 16 vCPUs (AMD EPYC, Intel Xeon).", "r²SCAN+rVV10 relaxation in our DFT code, 17 runs (108 atoms): 57 to 334 s each on 16 vCPUs (AMD EPYC, Intel Xeon).", "HSE06 single point in our DFT code (108 atoms): 13 s on one H200.", "HSE06 relaxation in our DFT code, 21 runs (108 atoms): 11 to 66 s each on one H200.", "HSE06 search for a lower electronic state in our DFT code, 5 runs (108 atoms): 34 to 53 s each on one H200.", "HSE06 search for a lower electronic state in our DFT code, 2 runs (108 atoms): 1,011 to 3,016 s each on 32 vCPUs (Intel Xeon).", "r²SCAN+rVV10 search for a lower electronic state in our DFT code, 7 runs (108 atoms): 140 to 1,234 s each on 16 vCPUs (AMD EPYC, Intel Xeon).", "screened hybrid single point in our DFT code (108 atoms): 22 s on one H200.", "screened hybrid single point with a search for a lower electronic state in our DFT code, 5 runs (108 atoms): 29 to 86 s each on one H200.", "rev-vdW-DF2 single point in our DFT code (108 atoms): 21 s on 16 vCPUs (AMD EPYC).", "rev-vdW-DF2 relaxation with a search for a lower electronic state in our DFT code, 5 runs (108 atoms): 59 to 278 s each on 16 vCPUs (AMD EPYC, Intel Xeon).", "r²SCAN+rVV10 spin–orbit single point in our DFT code (108 atoms): 10 s on one H200.", "r²SCAN+rVV10 spin–orbit single point with a search for a lower electronic state in our DFT code, 4 runs (108 atoms): 14 to 40 s each on one H200.", "HSE06 search for a lower electronic state in our DFT code (108 atoms): 34 s on one H100.", "r²SCAN+rVV10 spin–orbit single point with a search for a lower electronic state in our DFT code (108 atoms): 31 s on one H100."]}